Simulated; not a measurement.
{"formula": "CsTlFeBr4", "space_group": "P2_1/m", "property": "electric field gradients and quadrupole couplings", "method": {"name": "r²SCAN+U+rVV10 (U = 2.5 eV on Fe)", "program": "dft", "known_error": "In our tests on 74 crystals, none a known magnet or with a U, 83 quadrupole couplings lay typically 10% from the measured ones, but small ones can be far off, and in four salts with nearly degenerate d orbitals Fe's Mössbauer splittings were mostly 1.6 to 3 times too large."}, "notes": ["The gradients are for atoms at rest. Vzz is the tensor's principal value of largest size. A coupling is the size of eQVzz/h, for the isotope's tabulated quadrupole moment Q (Stone, IAEA, INDC(NDS)-0833, 2021). A site's number counts its element's sites in the structure's order.", "Spin–orbit coupling is left out, which can move the gradients at and beside Tl. In our tests it moved some heavy elements' by next to nothing, and Bi's in Bi₂Se₃ by over half.", "We haven't compared a gradient at Tl with measurement, so the known error doesn't cover it.", "The gradients are those of the magnetic state, whose order, uneven filling of the orbitals or slight distortion can give a site a gradient or an asymmetry that the structure's symmetry forbids. Where it makes a site's atoms differ, the largest is given. An NQR line leaves out the hyperfine field of that order, which would split it.", "The remaining notes are on the crystal's structure and ground state.", "In our tests on five chlorides and bromides, the gap in r²SCAN with a U was up to 1.5 eV too narrow.", "r²SCAN+U+rVV10 can choose the wrong magnetic order, or give one to a crystal that really has none."], "caution": "The crystal's structure or ground state is in some doubt; see the notes after the results.", "structure": {"cell": {"a": 6.782, "b": 7.436, "c": 10.322, "beta": 112.11}, "sites": [["Cs", "2e", 0.1701, 0.25, 0.4042], ["Tl", "2e", 0.3149, 0.25, 0.9742], ["Fe", "2e", 0.6767, 0.25, 0.7873], ["Br", "2e", 0.8781, 0.25, 0.042], ["Br", "2e", 0.9114, 0.25, 0.6584], ["Br", "4f", 0.4412, 0.5115, 0.729]], "relaxed_in": "r²SCAN+U+rVV10 (U = 2.5 eV on Fe)", "starting_structure": "a calculated one from the Alexandria database"}, "values": {"sites": {"Cs": {"Vzz_1e21_V_per_m2": 3.26, "asymmetry": 0.51, "isotope": "133Cs", "quadrupole_coupling_size_MHz": 0.271, "highest_NQR_line_MHz": 0.056}, "Tl": {"Vzz_1e21_V_per_m2": 7.16, "asymmetry": 0.49}, "Fe": {"Vzz_1e21_V_per_m2": 19.6, "asymmetry": 0.0}, "Br1": {"Vzz_1e21_V_per_m2": 12.3, "asymmetry": 0.71, "Vzz_axis": "towards a neighbouring Fe", "isotope": "79Br", "quadrupole_coupling_size_MHz": 92.1, "highest_NQR_line_MHz": 49.8}, "Br2": {"Vzz_1e21_V_per_m2": 15.0, "asymmetry": 0.24, "Vzz_axis": "towards a neighbouring Fe", "isotope": "79Br", "quadrupole_coupling_size_MHz": 112, "highest_NQR_line_MHz": 56.5}, "Br3": {"Vzz_1e21_V_per_m2": 12.7, "asymmetry": 0.27, "Vzz_axis": "towards a neighbouring Fe", "isotope": "79Br", "quadrupole_coupling_size_MHz": 94.5, "highest_NQR_line_MHz": 47.8}}}, "ground_state": {"method": "r²SCAN+U+rVV10", "program": "dft", "energy_above_hull_meV_per_atom": 39, "magnetic_order": "antiferromagnetic"}, "notes_on_the_results": {"notes": ["By Löwdin's projections, Br1's p orbital along the axis of Vzz holds 1.77 electrons, and the two across it 1.85 each on average; Br2's p orbital along the axis of Vzz holds 1.76 electrons, and the two across it 1.86 each on average; Br3's p orbital along the axis of Vzz holds 1.78 electrons, and the two across it 1.84 each on average. These counts move charge from anions to cations, so they compare only between sites with like neighbours, and to about 0.03 electron. In our tests an imbalance of under 0.2 electron followed the gradient poorly.", "The remaining notes are on the crystal's structure and ground state.", "The electrons with a U may settle in several states, and this is the lowest that a search found in this cell."]}, "run_times": {"this_property": ["r²SCAN+U+rVV10 single point with electric field gradients (28 atoms, 40 k-points, spin-polarised): 1.9 min on 16 vCPUs (Intel Xeon).", "r²SCAN+U+rVV10 single point (28 atoms, 40 k-points, spin-polarised): 2.3 min on 16 vCPUs (Intel Xeon).", "Together these used 66 vCPU-minutes."]}}